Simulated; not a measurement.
{"formula": "Fe3Ir4Al8", "space_group": "Pm-3m", "property": "electric field gradients and quadrupole couplings", "method": {"name": "r²SCAN", "program": "dft", "known_error": "In our tests on 74 crystals, none a known magnet or with a U, 83 quadrupole couplings lay typically 10% from the measured ones, but small ones can be far off, and in four salts with nearly degenerate d orbitals Fe's Mössbauer splittings were mostly 1.6 to 3 times too large."}, "notes": ["Spin–orbit coupling is left out, which can move the gradients at and beside Ir. In our tests it moved some heavy elements' by next to nothing, and Bi's in Bi₂Se₃ by over half.", "The gradients are those of the magnetic state, whose order, uneven filling of the orbitals or slight distortion can give a site a gradient or an asymmetry that the structure's symmetry forbids. An NQR line leaves out the hyperfine field of that order, which would split it.", "The remaining notes are on the crystal's structure and ground state.", "r²SCAN puts the magnetic metals Cr, Fe and Co too low in energy beside many of their compounds, so one that has been made can seem unstable, most of all where that element is among its competing phases.", "r²SCAN can give a metal moments that are too large, or that the real one lacks, and can choose the wrong order."], "caution": "Some of these results are doubtful; see the notes after them.", "values": {"sites": null}, "structure": {"cell": {"a": 5.86}, "sites": [["Fe", "3c", 0, 0.5, 0.5], ["Ir", "1b", 0.5, 0.5, 0.5], ["Ir", "3d", 0.5, 0, 0], ["Al", "8g", 0.252, 0.252, 0.252]], "relaxed_in": "r²SCAN", "starting_structure": "a guess, made by putting other elements into another crystal's structure, and relaxing or resizing it with learned potentials"}, "ground_state": {"method": "r²SCAN", "program": "dft", "energy_above_hull_meV_per_atom": 18, "magnetic_order": "antiferromagnetic"}, "notes_on_the_results": {"notes": ["The gradients are for atoms at rest. Vzz is the tensor's principal value of largest size, in 10²¹ V/m², and η its asymmetry. C_Q is the size of eQVzz/h, for ¹⁹¹Ir, which has spin 3/2 and Q = +816 mb (Stone, IAEA, INDC(NDS)-0833, 2021). A site's number counts its element's sites in the structure's order. None is given as a value, since a gradient at Ir didn't settle.", "The gradient at Ir1 didn't settle, since its Vzz of about +0.13 changes by 0.04 on a coarser mesh of k-points.", "At Ir2, Vzz = +22.0 along ⟨100⟩ and η = 0.02, so ¹⁹¹Ir has C_Q = 435 MHz and its NQR line at 218 MHz.", "By Löwdin's projections, Ir2's d orbitals hold 8.28 electrons, and dxy + dx²−y² − (dxz + dyz)/2 − dz² is −0.16, with z along the axis of Vzz. These counts move charge from anions to cations, so they compare only between sites with like neighbours, and to about 0.03 electron. A positive imbalance makes Vzz more positive, but uneven p orbitals, which aren't counted, often outweigh it.", "Vzz at other sites: Fe −2.14, Al +1.24.", "The structure's symmetry would allow no gradient at Ir1, but the magnetic order, or a distortion too slight to be shown, breaks that symmetry.", "At another element's site that isn't called unsure, a coarser mesh of k-points may change the gradient by up to a quarter, or by 0.04 × 10²¹ V/m² where it is small."]}, "run_times": {"this_property": ["r²SCAN single point with electric field gradients, 2 runs (30 atoms, spin-polarised, 800 eV cutoff): 95 s (5×5×5 k-mesh) and 3.5 min (7×7×7 k-mesh) on 16 vCPUs (AMD EPYC).", "r²SCAN single point (30 atoms, 6×6×6 k-mesh, spin-polarised): 49 s on 16 vCPUs (AMD EPYC).", "Together these used 95 vCPU-minutes."]}}